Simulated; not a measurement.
{"formula": "Pt4Cd3Al", "space_group": "P4/mmm", "property": "Bader charges", "method": {"name": "r²SCAN, with Bader's analysis of the density", "program": "our DFT code", "known_error": "In our tests on over 100 crystals, our DFT code's and VASP's mean charges of an element differed by 0.01 e in the median, and by about 0.3 e at most, in perchlorates, where our DFT code's match a calculation with all the electrons."}, "notes": ["Sites are numbered by element in the order of the structure's list, and are given only where an element's atoms differ by 0.05 e or more.", "A Bader charge is not an oxidation state: in a salt it's usually smaller, and in an alloy it also counts how the atoms share the space.", "Our own script averages the atoms' charges, and gives any maximum of the density on a bond between two like atoms of a non-metal or metalloid to those atoms.", "Electrons between the atoms, as in an electride, count as an atom's unless the density has a maximum there.", "The values leave out spin–orbit coupling."], "structure": {"cell": {"a": 2.938, "c": 15.133}, "sites": [["Pt", "2g", 0, 0, 0.1295], ["Pt", "2g", 0, 0, 0.3969], ["Cd", "1c", 0.5, 0.5, 0], ["Cd", "2h", 0.5, 0.5, 0.2581], ["Al", "1d", 0.5, 0.5, 0.5]], "relaxed_in": "r²SCAN", "starting_structure": "a calculated one from the Alexandria database"}, "values": {"mean_charges_e": {"Pt": -0.99, "Cd": 0.57, "Al": 2.25}, "charges_of_unlike_sites_e": {"Pt1": -0.6, "Pt2": -1.38}, "mean_basin_volumes_Å3": {"Pt": 20.5, "Cd": 14.7, "Al": 4.5}}, "ground_state": {"method": "r²SCAN", "program": "our DFT code", "energy_above_hull_meV_per_atom": 0, "magnetic_order": "none"}, "run_times": {"this_property": ["Our DFT code, r²SCAN single point with Bader charges (8 atoms, 676 k-points): 38 s on 4 vCPUs (Intel Xeon)."]}}